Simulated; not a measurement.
{"formula": "InSnBi2", "space_group": "P4/mmm", "property": "orbital make-up of the electronic states", "method": {"name": "r²SCAN+rVV10, with Löwdin's projections of the states", "program": "our DFT code", "known_error": "In our tests on 61 crystals, our DFT code and VASP agreed within 0.05 eV on a centre and 1 point on a share nine times in ten, but another choice of orbitals often changes a share by 10 to 60% of itself, and typically moves a centre by 0.1 eV, or by 0.3 for an early metal's d and 0.7 for a metal's p."}, "notes": ["Our DFT code projects the states on free atoms' orbitals, made orthogonal by Löwdin's method, and our own script averages over energy, so counts and shares are approximate.", "A shell's centre is the mean energy of the middle 80% of its filled states, over all its element's atoms, and its marks are the means around their 10% and 90% points. Its count includes its share of the bonds, so a formally empty shell has one too.", "Energies are from the Fermi level, and states are counted down to −17 eV. A shell may have gaps between its marks, so its centre is a mean and needn't be a level. Weight in a distant band can pull a mark far out, and the centre too.", "Densities of states are of both spins, and are converged to about 5%, except beside narrow peaks and in dips. Those at the Fermi level are averaged over about 0.1 eV, so beside a steep edge they take in its tail.", "The rest of the states lies in shells that aren't named, such as most elements' outer s, or in no orbital, as between the atoms.", "These states are calculated without spin–orbit coupling, which would split Bi 6p, In 5p and Sn 5p."], "caution": "The crystal's structure or ground state is in some doubt; see the notes after the results.", "values": {"filled_shells": {"In 5s": {"electrons_per_atom": 1.5, "centre_eV": -4.45, "lower_mark_eV": -7.5, "upper_mark_eV": -1.0}, "In 5p": {"electrons_per_atom": 1.6, "centre_eV": null, "lower_mark_eV": null, "upper_mark_eV": -0.6}, "Sn 5s": {"electrons_per_atom": 1.8, "centre_eV": -6.5, "lower_mark_eV": -9.0, "upper_mark_eV": -1.9}, "Sn 5p": {"electrons_per_atom": 2.3, "centre_eV": -3.02, "lower_mark_eV": null, "upper_mark_eV": -0.4}, "Bi 6s": {"electrons_per_atom": 1.8, "centre_eV": -10.78, "lower_mark_eV": -12.3, "upper_mark_eV": -5.0}, "Bi 6p": {"electrons_per_atom": 3.0, "centre_eV": -2.87, "lower_mark_eV": -6.9, "upper_mark_eV": -0.5}}, "states_at_the_fermi_level_per_eV_per_atom": 0.54, "mean_states_per_eV_per_atom_in_ranges_from_the_fermi_level": {"−1.5 to 0 eV": 0.55, "−0.3 to 0 eV": 0.57, "0 to 0.3 eV": 0.57, "0 to 1.5 eV": 0.57}, "shares_at_the_fermi_level_percent": {"Bi 6p": 53, "Sn 5p": 21, "In 5p": 10, "In 5s": 7, "Sn 5s": 4, "Bi 6s": 3, "the rest": 3}, "states_at_the_fermi_level_per_eV_per_atom_of_its_element": {"In 5s": 0.14, "In 5p": 0.22, "Sn 5s": 0.08, "Sn 5p": 0.45, "Bi 6s": 0.028, "Bi 6p": 0.58}}, "structure": {"cell": {"a": 5.382, "c": 3.949}, "sites": [["In", "1a", 0, 0, 0], ["Sn", "1c", 0.5, 0.5, 0], ["Bi", "2e", 0, 0.5, 0.5]], "relaxed_in": "r²SCAN+rVV10", "starting_structure": "a calculated one from the Alexandria database"}, "ground_state": {"method": "r²SCAN+rVV10", "program": "our DFT code", "energy_above_hull_meV_per_atom": 161, "magnetic_order": "none"}, "notes_on_the_results": {"notes": ["Part of In 5p lies far down, among the s bands, which pull its lower mark down to −11.8 eV, and can pull its centre too, which comes out at −4.40 eV, so neither is given as a value.", "Part of Sn 5p lies far down, among the s bands, which pull its lower mark down to −9.6 eV, so that isn't given as a value.", "Within 1.5 eV of the Fermi level the density of states, per eV and atom and averaged over about 0.1 eV, is highest (0.61) at −0.45 eV. Within 1.5 eV of the Fermi level it is lowest (0.49) at −1.20 eV.", "The remaining notes are on the crystal's structure and ground state.", "The crystal's relaxation moved far from the starting structure."]}, "run_times": {"this_property": ["Our DFT code, r²SCAN+rVV10 single point with density of states (4 atoms, 441 k-points, 2,448-point k-mesh for the density of states): 43 s on 4 vCPUs (Intel Xeon)."]}}